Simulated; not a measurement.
{"formula": "GaNb4S8", "space_group": "F-43m", "property": "relaxed structure and ground state", "method": {"name": "rVV10", "program": "VASP 6.6.1", "in_general": "The crystal is relaxed with density functional theory in VASP, a plane-wave PAW code, using rVV10, a nonlocal van der Waals functional, with spin. DFT starts from a learned potential's guess (PET-MAD or PET-OMat) where that lies near the starting structure, and from the starting structure too where the guess goes far. A few collinear magnetic orders are tried wherever a moment survives, and the relaxation keeps the starting symmetry unless such an order lowers it. All this is at 0 K, for perfectly ordered crystals, without zero-point energy, spin–orbit coupling or a Hubbard U. VASP gives the energies, forces and stresses, and our own optimiser moves the atoms and the cell, with the stress corrected for the finite cutoff."}, "structure": {"cell": {"a": 10.114}, "sites": [["Ga", "4a", 0, 0, 0], ["Nb", "16e", 0.3949, 0.3949, 0.3949], ["S", "16e", 0.1332, 0.1332, 0.1332], ["S", "16e", 0.6328, 0.6328, 0.6328]], "relaxed_in": "rVV10", "starting_structure": "a measured one from the Crystallography Open Database", "before_relaxation": {"space_group": "F-43m", "cell": {"a": 9.985}, "sites": [["Ga", "4a", 0, 0, 0], ["Nb", "16e", 0.3946, 0.3946, 0.3946], ["S", "16e", 0.1329, 0.1329, 0.1329], ["S", "16e", 0.6328, 0.6328, 0.6328]]}}, "values": {"volume_Å3_per_atom": 19.89, "density_g_per_cm3": 4.48, "formation_energy_eV_per_atom": -1.072, "band_gap_eV": 0.0, "magnetic_order": "none"}, "measured": ["Measured at 293 K: a = 9.985 Å (Pocha et al., Journal of the American Chemical Society, 2005; COD 4100183). The relaxed volume is 3.9% larger. In the measured cell, the relaxed fractional coordinates put every atom within 0.01 Å of its measured place."], "notes_on_the_results": {"notes": ["Relaxed GaNb₄S₈: space group F-43m, 13 atoms in the primitive cell, 19.89 Å³ per atom, 4.48 g/cm³", "Neighbours: Ga has 4 S at 2.33 Å [GaS₄ tetrahedron]. Nb has 6 S (3 at 2.44 and 3 at 2.68 Å) and 3 Nb at 3.01 Å [NbS₆ octahedron, angles 77 to 102°]. S1 has 1 Ga at 2.33 Å and 3 Nb at 2.68 Å. S2 has 3 Nb at 2.44 Å.", "Formation energy: −1.072 eV per atom, from α-Ga (space group Cmce), bcc Nb (space group Im-3m) and orthorhombic S₈ (space group Fddd).", "Magnetism: no moments. No lower state came from starting with parallel spins. The first, coarse run had moments, which died in the relaxation.", "Band gap (rVV10): none, so it is a metal. The density of states at the Fermi level, averaged over about 0.1 eV, is 0.54 per eV per atom."]}, "run_times": {"this_calculation": ["VASP, rVV10 single point, 4 runs (13 atoms): from 58 s (16 k-points, spin-polarised, light settings) to 1.8 min (6×6×6 k-mesh) on 16 vCPUs, summing to 4.8 min.", "The learned potential PET-OMat, finite-difference Hessian to precondition DFT's relaxation, 2 runs (13 atoms): 9 s each on 4 vCPUs (Intel Xeon).", "VASP, rVV10 relaxation, 2 runs (13 atoms, 4×4×4 k-mesh, spin-polarised, 3 steps): 5.1 to 5.7 min each on 16 vCPUs.", "VASP, rVV10 single point with band energies (13 atoms, 6×6×6 k-mesh, bands at 32 k-points): 2.8 min on 16 vCPUs (AMD EPYC).", "Together these used 4.9 vCPU-hours."]}}